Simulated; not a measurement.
{"formula": "Ba6AsTe2Cl3", "space_group": "C2/m", "property": "Bader charges", "method": {"name": "r²SCAN+rVV10, with Bader's analysis of the density", "program": "our DFT code", "known_error": "In our tests on over 100 crystals, our DFT code's and VASP's mean charges of an element differed by 0.01 e in the median, and by about 0.3 e at most, in perchlorates, where our DFT code's match a calculation with all the electrons."}, "notes": ["A Bader charge is not an oxidation state: in a salt it's usually smaller, and in an alloy it also counts how the atoms share the space.", "Our own script averages the atoms' charges, and gives any maximum of the density on a bond between two like atoms of a non-metal or metalloid to those atoms.", "Electrons between the atoms, as in an electride, count as an atom's unless the density has a maximum there.", "The values leave out spin–orbit coupling."], "values": {"mean_charges_e": {"Ba": 1.29, "As": -1.95, "Te": -1.49, "Cl": -0.94}, "mean_basin_volumes_Å3": {"Ba": 30.5, "As": 46.1, "Te": 52.3, "Cl": 34.2}}, "structure": {"cell": {"a": 8.303, "b": 14.362, "c": 7.822, "beta": 110.72}, "sites": [["Ba", "4i", 0.2315, 0, 0.7477], ["Ba", "8j", 0.2426, 0.1581, 0.2534], ["As", "2a", 0, 0, 0], ["Te", "4g", 0, 0.3334, 0], ["Cl", "2d", 0, 0.5, 0.5], ["Cl", "4h", 0, 0.17, 0.5]], "relaxed_in": "r²SCAN+rVV10", "starting_structure": "a calculated one from the Alexandria database"}, "ground_state": {"method": "r²SCAN+rVV10", "program": "our DFT code", "energy_above_hull_meV_per_atom": 18, "magnetic_order": "none"}, "run_times": {"this_property": ["Our DFT code, r²SCAN+rVV10 single point with Bader charges (12 atoms, 252 k-points): 30 s on 16 vCPUs (Intel Xeon)."]}}